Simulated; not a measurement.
{"formula": "Nb2FeP", "space_group": "P2_1/m", "property": "electric field gradients and quadrupole couplings", "method": {"name": "r²SCAN", "program": "dft", "known_error": "In our tests on 74 crystals, none a known magnet or with a U, 83 quadrupole couplings lay typically 10% from the measured ones, but small ones can be far off, and in four salts with nearly degenerate d orbitals Fe's Mössbauer splittings were mostly 1.6 to 3 times too large."}, "notes": ["The gradients are for atoms at rest. Vzz is the tensor's principal value of largest size. A coupling is the size of eQVzz/h, for the isotope's tabulated quadrupole moment Q (Stone, IAEA, INDC(NDS)-0833, 2021). A site's number counts its element's sites in the structure's order.", "The gradients are those of the magnetic state, whose order, uneven filling of the orbitals or slight distortion can give a site a gradient or an asymmetry that the structure's symmetry forbids. Where it makes a site's atoms differ, the largest is given. An NQR line leaves out the hyperfine field of that order, which would split it.", "The remaining notes are on the crystal's structure and ground state.", "r²SCAN puts the magnetic metals Cr, Fe and Co too low in energy beside many of their compounds, so one that has been made can seem unstable, most of all where that element is among its competing phases.", "r²SCAN can give a metal moments that are too large, or that the real one lacks, and can choose the wrong order."], "caution": "Some of these results are doubtful; see the notes after them.", "values": {"sites": {"Nb1": {"Vzz_1e21_V_per_m2": 1.72, "asymmetry": 0.97, "isotope": "93Nb", "quadrupole_coupling_size_MHz": 13.3, "highest_NQR_line_MHz": 2.04}, "Nb2": {"Vzz_1e21_V_per_m2": -5.15, "asymmetry": 0.13, "Vzz_axis": "at 16° to its shortest bond (to Fe)", "isotope": "93Nb", "quadrupole_coupling_size_MHz": 39.9, "highest_NQR_line_MHz": 6.64}, "Fe": {"Vzz_1e21_V_per_m2": -0.75, "asymmetry": 1.0}, "P": {"Vzz_1e21_V_per_m2": -1.01, "asymmetry": 0.38}}}, "structure": {"cell": {"a": 4.985, "b": 3.574, "c": 7.074, "beta": 110.75}, "sites": [["Nb", "2e", 0.2193, 0.25, 0.4284], ["Nb", "2e", 0.7217, 0.25, 0.9268], ["Fe", "2e", 0.1335, 0.25, 0.795], ["P", "2e", 0.6393, 0.25, 0.2889]], "relaxed_in": "r²SCAN", "starting_structure": "a calculated one from the Alexandria database"}, "ground_state": {"method": "r²SCAN", "program": "dft", "energy_above_hull_meV_per_atom": 117, "magnetic_order": "antiferromagnetic"}, "notes_on_the_results": {"notes": ["By Löwdin's projections, Nb1's d orbitals hold 4.43 electrons, and dxy + dx²−y² − (dxz + dyz)/2 − dz² is +0.04, with z along the axis of Vzz; Nb2's d orbitals hold 4.40 electrons, and dxy + dx²−y² − (dxz + dyz)/2 − dz² is −0.05, with z along the axis of Vzz. These counts move charge from anions to cations, so they compare only between sites with like neighbours, and to about 0.03 electron. A positive imbalance makes Vzz more positive, but uneven p orbitals, which aren't counted, often outweigh it.", "At Fe and P, a coarser mesh of k-points may change the gradient by up to a quarter, or by 0.04 × 10²¹ V/m² where it is small.", "Where the asymmetry is near 1, Vzz's sign and axis say little."]}, "run_times": {"this_property": ["r²SCAN single point with electric field gradients, 2 runs (16 atoms, spin-polarised): 2.7 min (441 k-points) and 3.2 min (792 k-points) on 16 vCPUs (AMD EPYC).", "r²SCAN single point (16 atoms, 441 k-points, spin-polarised): 3.1 min on 16 vCPUs (AMD EPYC).", "Together these used 2.4 vCPU-hours."]}}